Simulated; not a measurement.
{"formula": "Mg30CoVO32", "space_group": "P4/mmm", "property": "electric field gradients and quadrupole couplings", "method": {"name": "r²SCAN+U (U = 2.3 eV on Co and 1 eV on V)", "program": "dft", "known_error": "In our tests on 74 crystals, none a known magnet or with a U, 83 quadrupole couplings lay typically 10% from the measured ones, but small ones can be far off, and in four salts with nearly degenerate d orbitals Fe's Mössbauer splittings were mostly 1.6 to 3 times too large."}, "notes": ["The gradients are for atoms at rest. Vzz is the tensor's principal value of largest size. A coupling is the size of eQVzz/h, for the isotope's tabulated quadrupole moment Q (Stone, IAEA, INDC(NDS)-0833, 2021). A site's number counts its element's sites in the structure's order.", "The remaining notes are on the crystal's structure and ground state.", "In our tests on oxides, the gap in r²SCAN with a U missed measured ones by 0.5 eV on average, and was about as often too wide as too narrow.", "r²SCAN+U can choose the wrong magnetic order, or give one to a crystal that really has none."], "caution": "Some of these results are doubtful; see the notes after them.", "values": {"sites": {"Mg1": {"Vzz_1e21_V_per_m2": -0.153, "asymmetry": 0.05, "isotope": "25Mg", "quadrupole_coupling_size_MHz": 0.735, "highest_NQR_line_MHz": 0.22}, "Mg2": {"Vzz_1e21_V_per_m2": -0.36, "asymmetry": 0.0, "isotope": "25Mg", "quadrupole_coupling_size_MHz": 1.71, "highest_NQR_line_MHz": 0.514}, "Mg3": {"Vzz_1e21_V_per_m2": -0.3, "asymmetry": 0.7, "isotope": "25Mg", "quadrupole_coupling_size_MHz": 1.42, "highest_NQR_line_MHz": 0.395}, "Mg4": {"Vzz_1e21_V_per_m2": 0.05, "asymmetry": 0.83, "isotope": "25Mg", "quadrupole_coupling_size_MHz": 0.243, "highest_NQR_line_MHz": 0.066}, "Mg5": {"Vzz_1e21_V_per_m2": 0.059, "asymmetry": 0.28, "isotope": "25Mg", "quadrupole_coupling_size_MHz": 0.282, "highest_NQR_line_MHz": 0.083}, "Mg6": {"Vzz_1e21_V_per_m2": 0.171, "asymmetry": 0.18, "isotope": "25Mg", "quadrupole_coupling_size_MHz": 0.825, "highest_NQR_line_MHz": 0.246}, "Mg7": {"Vzz_1e21_V_per_m2": 0.064, "asymmetry": 0.03, "isotope": "25Mg", "quadrupole_coupling_size_MHz": 0.306, "highest_NQR_line_MHz": 0.092}, "Mg8": {"Vzz_1e21_V_per_m2": 0.074, "asymmetry": 0.57, "isotope": "25Mg", "quadrupole_coupling_size_MHz": 0.357, "highest_NQR_line_MHz": 0.101}, "Co": {"Vzz_1e21_V_per_m2": 10.7, "asymmetry": 0.07, "isotope": "59Co", "quadrupole_coupling_size_MHz": 108, "highest_NQR_line_MHz": 23.2}, "V": {"Vzz_1e21_V_per_m2": 0.046, "asymmetry": 0.12, "Vzz_axis": "along c (towards a neighbouring O)", "isotope": "51V", "quadrupole_coupling_size_MHz": 0.058, "highest_NQR_line_MHz": 0.012}, "O1": {"Vzz_1e21_V_per_m2": 1.67, "asymmetry": 0.31, "isotope": "17O", "quadrupole_coupling_size_MHz": 1.03, "highest_NQR_line_MHz": 0.304}, "O2": {"Vzz_1e21_V_per_m2": 0.97, "asymmetry": 0.01, "isotope": "17O", "quadrupole_coupling_size_MHz": 0.603, "highest_NQR_line_MHz": 0.181}, "O3": {"Vzz_1e21_V_per_m2": 0.079, "asymmetry": 0.74, "isotope": "17O", "quadrupole_coupling_size_MHz": 0.049, "highest_NQR_line_MHz": 0.013}, "O4": {"Vzz_1e21_V_per_m2": -0.07, "asymmetry": 0.57, "isotope": "17O", "quadrupole_coupling_size_MHz": 0.043, "highest_NQR_line_MHz": 0.012}, "O5": {"Vzz_1e21_V_per_m2": 1.69, "asymmetry": 0.34, "isotope": "17O", "quadrupole_coupling_size_MHz": 1.05, "highest_NQR_line_MHz": 0.308}, "O6": {"Vzz_1e21_V_per_m2": 0.102, "asymmetry": 0.61, "isotope": "17O", "quadrupole_coupling_size_MHz": 0.063, "highest_NQR_line_MHz": 0.018}, "O7": {"Vzz_1e21_V_per_m2": 0.98, "asymmetry": 0.03, "isotope": "17O", "quadrupole_coupling_size_MHz": 0.609, "highest_NQR_line_MHz": 0.183}, "O8": {"Vzz_1e21_V_per_m2": -0.064, "asymmetry": 0.98, "isotope": "17O", "quadrupole_coupling_size_MHz": 0.04, "highest_NQR_line_MHz": 0.011}}}, "structure": {"cell": {"a": 8.423, "c": 8.423}, "sites": [["Mg", "1a", 0, 0, 0], ["Mg", "1c", 0.5, 0.5, 0], ["Mg", "2e", 0, 0.5, 0.5], ["Mg", "2f", 0, 0.5, 0], ["Mg", "4j", 0.2499, 0.2499, 0], ["Mg", "4k", 0.2495, 0.2495, 0.5], ["Mg", "8s", 0.2499, 0, 0.2501], ["Mg", "8t", 0.2495, 0.5, 0.2496], ["Co", "1b", 0, 0, 0.5], ["V", "1d", 0.5, 0.5, 0.5], ["O", "2g", 0, 0, 0.2469], ["O", "2h", 0.5, 0.5, 0.2455], ["O", "4i", 0, 0.5, 0.2494], ["O", "4l", 0.25, 0, 0], ["O", "4m", 0.2524, 0, 0.5], ["O", "4n", 0.2496, 0.5, 0], ["O", "4o", 0.2456, 0.5, 0.5], ["O", "8r", 0.25, 0.25, 0.2504]], "relaxed_in": "r²SCAN+U (U = 2.3 eV on Co and 1 eV on V)", "starting_structure": "a calculated one from the Materials Project"}, "ground_state": {"method": "r²SCAN+U", "program": "dft", "energy_above_hull_meV_per_atom": 18, "magnetic_order": "ferrimagnetic"}, "notes_on_the_results": {"notes": ["By Löwdin's projections, V's d orbitals hold 3.71 electrons, and dxy + dx²−y² − (dxz + dyz)/2 − dz² is 0.00, with z along the axis of Vzz. These counts move charge from anions to cations, so they compare only between sites with like neighbours, and to about 0.03 electron. A positive imbalance makes Vzz more positive, but uneven p orbitals, which aren't counted, often outweigh it.", "The gradients are those of the magnetic state, whose order, uneven filling of the orbitals or slight distortion can give a site a gradient or an asymmetry that the structure's symmetry forbids. Where it makes a site's atoms differ, the largest is given. Vzz runs from −0.06 to +0.06 at O8. An NQR line leaves out the hyperfine field of that order, which would split it.", "Where the asymmetry is near 1, Vzz's sign and axis say little.", "The remaining notes are on the crystal's structure and ground state.", "The lowest calculated mixture of competing phases rests on the fitted energy of Co, with which that metal's compounds are usually off by 0.1 eV for each of its atoms, and seldom by over 0.3. Alloys and other metal-rich compounds of Co are left out in r²SCAN+U, and one of them might lower the mixture.", "The electrons with a U may settle in several states, and this is the lowest that a search found in this cell."]}, "run_times": {"this_property": ["r²SCAN+U single point with electric field gradients (64 atoms, 96 k-points, spin-polarised): 1.9 min on 16 vCPUs (AMD EPYC).", "r²SCAN+U single point (64 atoms, 96 k-points, spin-polarised): 93 s on 16 vCPUs (AMD EPYC).", "Together these used 55 vCPU-minutes."]}}